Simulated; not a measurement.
{"formula": "K2MgPt2O6", "space_group": "C2/m", "property": "spin–orbit splittings at the band edges", "method": {"name": "r²SCAN with spin–orbit coupling", "program": "dft", "known_error": "In our tests on 11 semiconductors with no atom heavier than tellurium, r²SCAN's split-off energies were typically 5% under the measured ones (in Carrier and Wei, arXiv:cond-mat/0403409), while its gaps are usually too narrow, and its spin splittings have had only one test against measurement (Sakano et al., arXiv:1205.3005)."}, "notes": ["The bands, and so the gap, were made self-consistent with spin–orbit coupling, with no atom moved.", "The crystal has an inversion, which with time reversal keeps every level twofold, so no band's spins are split.", "Coordinates of k are in the reciprocal axes of the conventional cell.", "The remaining notes are on the crystal's structure and ground state.", "In our tests on compounds of Rh, Ir, Pd, Pt or Au with oxygen or a halogen, the gap in r²SCAN was typically 30 to 50% narrower than HSE06's, which may itself be too wide.", "With spin–orbit coupling a gap in r²SCAN is usually too narrow, so it needn't be nearer the real one than the gap without."], "values": {"r²SCAN_gap_without_the_coupling_eV": 2.43, "r²SCAN_gap_with_the_coupling_eV": 2.32, "valence_top_at": "zone-boundary point k = (0, 1, 0)", "conduction_bottom_at": "near k = (0.7, 0, −0.28)", "valence_spin_splitting_meV": 0, "valence_spin_splitting_coefficient_α_eV_Å": 0, "conduction_spin_splitting_meV": 0, "conduction_spin_splitting_coefficient_α_eV_Å": 0}, "structure": {"cell": {"a": 5.352, "b": 9.354, "c": 6.301, "beta": 106.42}, "sites": [["K", "4g", 0, 0.1653, 0], ["Mg", "2c", 0, 0, 0.5], ["Pt", "4h", 0, 0.334, 0.5], ["O", "4i", 0.2845, 0, 0.3319], ["O", "8j", 0.2246, 0.1709, 0.6674]], "relaxed_in": "r²SCAN", "starting_structure": "a guess, made by putting other elements into another crystal's structure, and relaxing or resizing it with learned potentials"}, "ground_state": {"method": "r²SCAN", "program": "dft", "energy_above_hull_meV_per_atom": 0, "magnetic_order": "none"}, "notes_on_the_results": {"notes": ["Without the coupling, neither edge is a threefold level that lies clear of the other bands, so no split-off energy is given."]}, "run_times": {"this_property": ["r²SCAN+SOC single point with band energies (11 atoms, 80 k-points, with a search for the band edges over many further k-points): 12 s on 16 vCPUs (AMD EPYC)."]}}